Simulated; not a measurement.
{"film": "amorphous In–Ga–Zn oxide (In:Ga:Zn = 2:1:1)", "defect": "one H in an oxygen vacancy", "method": "Plane-wave PAW DFT in VASP 6.6.1, with the potentials In_d, Ga_d_GW, Zn, O and H, at 450 eV, in a periodic amorphous cell of about 72 metal atoms, made self-consistent at the one k-point (¼, ¼, ¼). Each run begins with a rough one in PBEsol, which in a charged cell gives a BRMIX warning, as it starts from neutral atoms. Every run is a single point at a structure that r²SCAN relaxed in our DFT code, in a cell that a learned potential had quenched. A defect's structure is a minimum from a search about one site. It needn't be the lowest there, nor its charge the stable one. The cell has one defect for about 100 O, and a uniform background cancels any charge. Its O are matched to the perfect film's by the least movement, which also names any vacant site, and a distance from the defect is from the nearest of that site and its H. r²SCAN and LAK are meta-GGAs, and HSE06 is a screened hybrid. A quadrupole coupling, as NMR sees it, is C_Q = eQV_zz/h, where V_zz is the largest principal value in size of the electric field gradient at the nucleus, with the atoms at rest and no spin. η is that tensor's asymmetry, from 0 to 1, and near 1 the sign of C_Q means little. Q is 2.85783 for ²H, −25.58 for ¹⁷O, 772 for ¹¹⁵In, 107 for ⁷¹Ga and 122 for ⁶⁷Zn, in mb (Pyykkö, Mol. Phys. 116, 1328, 2018), the last good to 8%. The cores are frozen, so their polarisation is left out. The atoms described are any H, any hydroxyl's O, the nearest metal to any H on metal and, where electrons are trapped, the nearby metal or pair of metals whose spheres gain most s electrons in r²SCAN. Beside an H, those must also match the metals that hold the electrons in our DFT code. If that leaves no O or no metal, the most changed one is added, which is that within 4 Å whose 1s level the defect moves most, up or down. In, Ga and Zn count as bonded to O within 2.65, 2.35 and 2.5 Å, and to H within 2.45, 2.2 and 2.25, and H to O within 1.3.", "film's_making": "The film is modelled by 8 cubic, periodic and stoichiometric cells of 171 atoms, with no surface and no hydrogen of their own. A learned potential cooled each from a melt, at 10 K/ps from 1,900 to 700 K, at no pressure. r²SCAN relaxed the cells to zero pressure, though a cube keeps a shear stress of about 1 GPa, and aged them: it put a vacancy (neutral, and +2) or a proton at each O, or a hydride beside each metal atom, relaxed, undid that and relaxed again, and kept any form that was over 0.04 eV lower with no O–O or metal–metal bond. A wider search can still find lower ones. A sputtered or ALD film isn't made so, and its structure may differ.", "known_errors": "Against PySCF's r²SCAN with all electrons in 11 small molecules, the gradients at In, Ga and Zn were on average 10 to 12% too small with the usual potentials, and 2 to 4% with semicore ones, which free the next s and p shells. With either they were about 4% too small at O, and 3% too large at H. In four cells of amorphous InGaZnO₄, semicore potentials raised In's by 10%, Ga's by 9% and Zn's by 4%. No value here is corrected for that. In five defects' cells with the usual potentials, a cutoff of 600 eV or four k-points moved an element's in r²SCAN by under 1% on average. No larger cell was tried, and no second code has repeated a film.", "lab_check": "Against seven measured couplings of Zn, Ga and O in crystalline oxides and hydroxides, r²SCAN's median miss was 20%, which misses our bar of 15%, LAK's 20% and HSE06's 18%. r²SCAN's were 20 to 26% too small at three Ga, 43% at the one Zn, and up to 17% too large at three O. With semicore potentials, which we tried afterwards, its median miss was 18%. We found none at In or H, or in a film.", "series": "Quadrupole couplings: single H atoms in oxygen vacancies in amorphous In–Ga–Zn oxide (In:Ga:Zn = 2:1:1)", "cell": {"name": "cell 1, site 144", "atoms_with_no_defect": "In36 Ga18 Zn18 O99", "side_Å": 13.07, "film's_density_g/cm³": 6.1}, "charge": "−1", "hydrogen_is": "H on metal", "metals_about_the_vacant_site_in_the_perfect_film": "In3Zn", "atoms_within_4_Å_of_the_defect_or_described_below,_by_their_numbers_in_this_cell,_xyz_in_Å": "the vacant site: 0.30 -0.12 0.27; H 170: 0.00 0.00 0.00; Zn 55: 0.84 0.59 -1.40; In 17: -1.78 -0.79 -0.11; In 20: -0.41 1.34 1.81; O 123: 0.68 -0.27 2.79; In 3: 2.24 -1.89 1.25; O 137: -0.59 1.69 -2.24; O 101: -1.91 -0.11 2.16; O 133: 0.88 -0.81 -2.70; O 88: 1.28 2.53 1.44; O 80: -1.37 2.74 0.49; O 120: 2.49 1.57 -1.19; O 131: -1.98 -1.16 -2.16; O 113: -1.59 -2.67 0.56; O 87: 3.11 -1.48 -0.72; O 127: -3.27 0.59 0.22; Zn 54: -0.47 3.20 -1.05; O 155: 3.31 -0.26 1.99; Zn 57: 1.72 -2.51 -1.87; O 108: 1.38 -3.52 0.02; Zn 68: -1.00 -1.16 3.52; Ga 40: 2.38 0.20 3.50; Ga 39: -0.72 -1.78 -3.50; In 32: 1.91 -3.32 3.75", "about_this_form": ["In r²SCAN this form's highest filled level lies over the conduction edge or within 0.3 eV of it, so in a larger cell the band may take its electrons.", "Its H is bonded as at charge +1, and metals nearby trap the two further electrons. Except in Ga-rich films with no In, such forms nearly always lie over their site's form at +1 in HSE06, even with the Fermi level at the conduction edge."], "nuclei": [{"nucleus": "²H of atom 170", "is": "an H on metal", "neighbours_(and_how_many_O_each_metal_has)": "Zn at 1.73 Å (3 O), In at 1.95 Å (4 O), In at 2.28 Å (5 O); nearest O at 2.87 and 2.89 Å", "C_Q_MHz": {"r²SCAN": 0.04, "LAK": 0.041, "HSE06": 0.042}, "η": {"r²SCAN": 0.64, "LAK": 0.65, "HSE06": 0.62}}, {"nucleus": "¹⁷O of atom 127", "is": "the most changed O within 4 Å", "neighbours_(and_how_many_O_each_metal_has)": "Ga at 1.92 Å (6 O), In at 2.01 Å (5 O), In at 2.06 Å (4 O)", "from_the_defect_Å": 3.33, "in_the_perfect_film": "Ga at 1.91 Å (5 O), In at 2.06 Å (5 O), In at 2.09 Å (5 O)", "moved_from_there_Å": 0.16, "in_the_perfect_film_in_r²SCAN": {"C_Q_MHz": 4.45, "η": 0.41}, "C_Q_MHz": {"r²SCAN": 4.18, "LAK": 3.89, "HSE06": 4.34}, "η": {"r²SCAN": 0.52, "LAK": 0.59, "HSE06": 0.48}}, {"nucleus": "⁶⁷Zn of atom 55", "is": "the nearest metal to an H on metal", "neighbours": "O at 1.91, 1.93 and 1.99 Å; H at 1.73 Å; nearest metal Zn at 2.94 Å", "from_the_defect_Å": 1.73, "in_the_perfect_film": "O at 1.92, 1.92, 1.97 and 2.00 Å; nearest metal Zn at 3.00 Å", "moved_from_there_Å": 0.1, "in_the_perfect_film_in_r²SCAN": {"C_Q_MHz": -13.6, "η": 0.82}, "C_Q_MHz": {"r²SCAN": -16.3, "LAK": -16.4, "HSE06": -16.7}, "η": {"r²SCAN": 0.91, "LAK": 0.91, "HSE06": 0.9}}, {"nucleus": "¹¹⁵In of atom 32", "is": "a metal with a share of the trapped electrons", "neighbours": "O at 2.11, 2.20, 2.32 and 2.56 Å; nearest metal In at 2.90 Å", "from_the_defect_Å": 4.99, "in_the_perfect_film": "O at 2.06, 2.07, 2.10, 2.14 and 2.47 Å; nearest metal Zn at 3.14 Å", "moved_from_there_Å": 0.12, "s_electrons_gained_in_r²SCAN": 0.18, "in_the_perfect_film_in_r²SCAN": {"C_Q_MHz": 283, "η": 0.27}, "C_Q_MHz": {"r²SCAN": -335, "LAK": -346, "HSE06": -358}, "η": {"r²SCAN": 0.53, "LAK": 0.51, "HSE06": 0.52}}, {"nucleus": "¹¹⁵In of atom 3", "is": "a metal with a share of the trapped electrons", "neighbours": "O at 2.09, 2.20, 2.21 and 2.30 Å; nearest metal In at 2.90 Å", "from_the_defect_Å": 2.8, "in_the_perfect_film": "O at 2.11, 2.12, 2.17, 2.22 and 2.22 Å; nearest metal Zn at 3.06 Å", "moved_from_there_Å": 0.6, "s_electrons_gained_in_r²SCAN": 0.1, "in_the_perfect_film_in_r²SCAN": {"C_Q_MHz": 254, "η": 0.34}, "C_Q_MHz": {"r²SCAN": 368, "LAK": 371, "HSE06": 393}, "η": {"r²SCAN": 0.18, "LAK": 0.15, "HSE06": 0.16}}], "other_atoms_within_4_Å": {"columns": "the atom (and its neighbours), its distance from the defect in Å, C_Q in MHz in the perfect film in r²SCAN, the same here in r²SCAN, LAK and HSE06, and η here in r²SCAN", "rows": ["In 17 (4 O and 1 H, was 5 O) 1.95 -156 231 227 243 0.97", "In 20 (5 O and 1 H, was 5 O) 2.24 -207 225 224 239 0.73", "O 123 (InGaZn, was In2Zn) 2.56 5.93 -2.15 -2.10 2.26 0.93", "O 137 (GaZn2) 2.87 -4.71 -4.99 -4.72 -5.18 0.74", "O 101 (In2GaZn) 2.89 3.70 -2.18 -2.08 -2.30 0.53", "O 133 (InGaZn2) 2.95 2.88 2.66 2.47 2.81 0.49", "O 88 (In2Ga) 3.05 4.33 4.26 3.85 4.55 0.31", "O 80 (InGaZn) 3.10 5.57 6.09 5.69 6.28 0.12", "O 120 (In3Zn) 3.12 1.78 1.95 1.84 2.00 0.67", "O 131 (In2Ga) 3.15 4.89 5.03 4.67 5.28 0.34", "O 113 (In3) 3.16 5.08 4.99 4.50 5.33 0.47", "O 87 (In2Zn2) 3.27 -2.31 -2.16 -2.03 -2.34 0.56", "Zn 54 (3 O) 3.40 57.3 56.9 57.3 57.8 0.51", "O 155 (In2Ga) 3.47 4.41 4.05 3.67 4.30 0.32", "Zn 57 (5 O) 3.51 -8.5 -12.2 -12.5 -12.4 0.45", "O 108 (In2GaZn) 3.58 2.18 1.93 1.81 2.17 0.59", "Zn 68 (4 O) 3.65 -8.4 24.3 24.7 24.7 0.46", "Ga 40 (4 O) 3.86 20.6 12.5 12.5 12.8 0.86", "Ga 39 (6 O) 3.99 8.1 6.5 6.4 6.7 0.98"]}, "run_times": ["r²SCAN ground state, with core levels and field gradients, in VASP, 2 runs (171 atoms): 657 to 897 s each on 16 vCPUs (AMD EPYC).", "LAK ground state, with core levels and field gradients, in VASP (171 atoms): 744 s on 16 vCPUs (Intel Xeon).", "HSE06 ground state, with core levels and field gradients, in VASP (171 atoms): 2,589 s on 16 vCPUs (Intel Xeon)."]}